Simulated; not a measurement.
{"film": "amorphous In–Ga–Zn oxide (In:Ga:Zn = 1:3:2)", "defect": "two H in an oxygen vacancy", "method": "Plane-wave PAW DFT in our DFT code, at the one k-point (¼, ¼, ¼) and at the film's own fixed lattice. r²SCAN found the structures, with the middle of a smooth cutoff at 330 eV in the searches and then at 540 eV. HSE06, DD-PBE0 and HISS are single points at those structures, at 510 eV. DD-PBE0 has 1/ε∞ = 0.294 of exact exchange, by the film's calculated ε∞, and HISS is a double range-separated hybrid. An even number of electrons was relaxed without spin, and then tested for a lower magnetic state in r²SCAN, but in the hybrids only at saddles with a narrow gap. \"HSE06, relaxed\" is no single point, but has each structure converged again in HSE06. At each charge DFT relaxed starting structures about the site, and for a full shell that stayed there a learned potential proposed more. The lowest form at the site was taken, which needn't be the lowest in the cell. Where hops were searched, it then settled, step by step, into any lower minimum that it reaches with its electrons kept, either over less than 0.2 eV or, if that minimum is no hop away, by a way no higher than its lowest hop. Values are for the settled form unless they say otherwise. At charge 0 only forms with both H on metals were searched, and others may lie lower. At +2, which was searched less widely, the pair is H₂, or one H on metal with a hydroxyl near it. A formation energy has the Fermi level at the conduction edge, counts O from ½O₂ and H from ½H₂ at rest, and has Kumagai and Oba's correction for a charge's images. A level (q/q′) is the Fermi level at which those charges tie. Levels are counted from the same method's conduction edge in the perfect cell, with its atoms at rest, so a negative one is in the gap and a positive one in the band. A hop moves an O or H by over 1.5 Å to another site, or changes what an H is bonded to. It keeps any trapped electrons at every minimum and saddle on its way, and in r²SCAN has a barrier back of at least 0.15 eV. Its barrier is r²SCAN's highest saddle over the start, with no zero-point energy or correction for images. Where it has several, those within 0.1 eV of that one were tested too, and some lower ones, as where its prefactor is large. Its rate adds the waiting time over any of them that lengthens the wait by a quarter or more in some method. An untested one may still be the slowest. A rate is along that one way, and counts no time in any minimum but the start. A hop's end may fall further. A single hop may be undone, so these aren't the activation energies of diffusion. Rates are from harmonic transition-state theory with quantum modes and no thermal expansion, times Skodje and Truhlar's tunnelling factor for a parabolic barrier. A prefactor is one saddle's rate divided by exp(−barrier/kT), so it includes the zero-point energy, which the barrier leaves out. Every method's rate has r²SCAN's prefactor, in which any other mode within 15 cm⁻¹ of zero counts as 15. A site that has no such form, as one that traps nothing, has no value. A hop is a site's lowest of its sort in r²SCAN, even where the defect would sooner ionise. A site has no value where none of that sort was converged, and may have none where its search suggests a lower one, so those that have one needn't be typical. Nor has it one in a method in which the hop is shallow, with a filled level at its start or a counted saddle over the conduction edge or within 0.3 eV of it. Two sites of a cell that give the same values, as where they lead to one form, count once. Each quantity is over the sites that have it in all the methods shown, and a method that lacks over a fifth of its sites isn't shown. Sites are grouped by the metals about the vacant site, the hydroxyl's O or the hydride, and for a level about the O that was taken out.", "film's_making": "The film is modelled by 8 cubic, periodic and stoichiometric cells of 168 atoms, with no surface and no hydrogen of their own. A learned potential cooled each from a melt, at 10 K/ps from 1,900 to 700 K, at no pressure. r²SCAN relaxed the cells to zero pressure, though a cube keeps a shear stress of about 1 GPa, and aged them: it put a vacancy (neutral, and +2) or a proton at each O, or a hydride beside each metal atom, relaxed, undid that and relaxed again, and kept any form that was over 0.04 eV lower with no O–O or metal–metal bond. A wider search can still find lower ones. A sputtered or ALD film isn't made so, and its structure may differ.", "known_errors": {"levels": "At 34 sites r²SCAN's search was repeated with twice the effort and another seed. Of their 60 forms, 49 kept their energy within 0.05 eV. Seven came out lower, by up to 0.4 eV (about 30% of r²SCAN's gap), and four higher, by up to 0.75. Forms in five compositions were relaxed again in cells eight times as large, in r²SCAN at the lower cutoff and with no new search. Some bare vacancies then gave their electrons to the band, and fell by 0.4 to 1.5 eV (30% of r²SCAN's gap or more), so the small cell can hold forms that a film wouldn't. They were all three neutral ones whose filled level lay within 0.3 eV of the conduction edge, three of 13 from there to 0.7, and seven of nine at +1 within 0.6, but none of 13 deeper forms. With electrons kept at the defect, 39 levels moved by 0.05 eV (root mean square; 4% of that gap), and 81 formation energies by 0.06, but 20 others, in which more than five atoms move over 0.5 Å, by 0.18 (15%). At the same structures, 16 r²SCAN levels differed in VASP by 0.04 eV, and 40 formation energies by 0.07 (root mean squares; 3 and 5% of the gap). From each method's conduction edge, 29 levels lay on average 0.57 eV higher in r²SCAN than in the RPA with G₀W₀'s edge, and 0.40 higher in HSE06 (19 and 14% of G₀W₀'s gap). DD-PBE0's and HISS's differed from the RPA's by 2 and 5% of it (root mean squares), though their gaps are 17% wider.", "hops": "At 34 sites r²SCAN's search was repeated with twice the effort and another seed. Of their 50 lowest barriers, 37 stayed within 0.05 eV. The rest moved by a median of 24%, and three several-fold, mostly as the defect began in another form. At the full cutoff and with opposite finite differences, 12 hops' r²SCAN prefactors moved by 0.08 of a decade (root mean square; 20%), but the harmonic approximation itself wasn't tested. Converged again in cells eight times as large, in r²SCAN at the lower cutoff, 61 barriers moved by 0.10 eV (root mean square; 12% of their mean), and most where the defect rearranges the film widely. Nine more had saddles whose filled level lay over r²SCAN's conduction edge or within 0.3 eV of it, and at least four of those ionised. Even with their electrons kept at the defect, the nine fell by 25% on average (17% in HSE06 at those structures), and two by over 75%. At the same structures, 31 r²SCAN barriers differed in VASP by 0.05 eV (root mean square; 6%). Against the RPA at the same structures, 36 barriers of defects with H were on average 12% lower in r²SCAN, and 7 to 8% in HSE06 and DD-PBE0, while HISS's scattered by 12%. For 24 of bare vacancies, the root mean square difference was 5% in HSE06 and DD-PBE0, 10% in r²SCAN and 14% in HISS."}, "lab_check": {"levels": "We found no measured thermodynamic level or formation energy of this defect in an amorphous film, so those and their trends with composition are unchecked. HSE06's gap of amorphous InGaZnO₄ is 21% under measured ones, and DD-PBE0's and HISS's are 8 to 9% over.", "hops": "We found no measured barrier or rate that is known to be this defect's, so these values are unchecked. Models of films' anneals and transistors' drift that were built on like calculations have missed their tests against measurements."}, "density_g/cm³": 5.48, "sites": "8 in 8 cells, each chosen at random, apart from its cell's others", "mean_gap_eV": {"r²SCAN": 1.67, "HSE06": 2.83, "DD-PBE0": 3.97, "HISS": 3.77, "HSE06, relaxed": 2.89}, "sites_that_trap_no_further_electrons_in_r²SCAN,_which_alone_searched_them": 0, "other_sites_by_their_stable_charge_at_the_conduction_edge,_before_any_hop": {"r²SCAN": {"+2": 8}, "HSE06": {"+2": 8}, "DD-PBE0": {"0": 5, "+2": 3}, "HISS": {"+2": 4, "0": 4}, "HSE06, relaxed": {"+2": 7}}, "the level (+2/0) from the conduction edge, in eV": {"sites": 7, "mean": {"r²SCAN": 0.57, "HSE06": 0.36, "DD-PBE0": -0.11, "HISS": 0.0, "HSE06, relaxed": 0.32}, "standard_deviation": {"r²SCAN": 0.21, "HSE06": 0.23, "DD-PBE0": 0.24, "HISS": 0.25, "HSE06, relaxed": 0.23}, "least": {"r²SCAN": 0.29, "HSE06": 0.02, "DD-PBE0": -0.46, "HISS": -0.38, "HSE06, relaxed": 0.0}, "most": {"r²SCAN": 0.84, "HSE06": 0.67, "DD-PBE0": 0.2, "HISS": 0.33, "HSE06, relaxed": 0.62}}, "the level (+2/0) from the conduction edge once each charge has made the most downhill of its lowest few hops, if any, in eV": {"sites": 7, "mean": {"r²SCAN": 0.4, "HSE06": 0.19, "DD-PBE0": -0.28, "HISS": -0.16, "HSE06, relaxed": 0.16}, "standard_deviation": {"r²SCAN": 0.31, "HSE06": 0.34, "DD-PBE0": 0.34, "HISS": 0.36, "HSE06, relaxed": 0.33}, "least": {"r²SCAN": 0.03, "HSE06": -0.23, "DD-PBE0": -0.72, "HISS": -0.65, "HSE06, relaxed": -0.25}, "most": {"r²SCAN": 0.84, "HSE06": 0.67, "DD-PBE0": 0.2, "HISS": 0.33, "HSE06, relaxed": 0.62}}, "the formation energy at charge +2, in eV": {"sites": 8, "mean": {"r²SCAN": 3.12, "HSE06": 3.45, "DD-PBE0": 4.44, "HISS": 4.42, "HSE06, relaxed": 3.52}, "standard_deviation": {"r²SCAN": 0.47, "HSE06": 0.5, "DD-PBE0": 0.5, "HISS": 0.55, "HSE06, relaxed": 0.49}, "least": {"r²SCAN": 2.49, "HSE06": 2.84, "DD-PBE0": 3.81, "HISS": 3.79, "HSE06, relaxed": 2.92}, "most": {"r²SCAN": 3.72, "HSE06": 4.15, "DD-PBE0": 5.17, "HISS": 5.31, "HSE06, relaxed": 4.2}}, "the formation energy at charge 0, in eV": {"sites": 7, "mean": {"r²SCAN": 4.17, "HSE06": 4.08, "DD-PBE0": 4.1, "HISS": 4.3, "HSE06, relaxed": 4.07}, "standard_deviation": {"r²SCAN": 0.27, "HSE06": 0.29, "DD-PBE0": 0.29, "HISS": 0.3, "HSE06, relaxed": 0.28}, "least": {"r²SCAN": 3.64, "HSE06": 3.52, "DD-PBE0": 3.54, "HISS": 3.71, "HSE06, relaxed": 3.52}, "most": {"r²SCAN": 4.44, "HSE06": 4.3, "DD-PBE0": 4.31, "HISS": 4.52, "HSE06, relaxed": 4.3}}, "the energy of filling the same site's vacancy from H₂, from charge 0 to 0, for each H and with electrons at the conduction edge, in eV": {"sites": 7, "mean": {"r²SCAN": 0.24, "HSE06": 0.28, "DD-PBE0": 0.24, "HISS": 0.18, "HSE06, relaxed": 0.27}, "standard_deviation": {"r²SCAN": 0.08, "HSE06": 0.08, "DD-PBE0": 0.08, "HISS": 0.09, "HSE06, relaxed": 0.08}, "least": {"r²SCAN": 0.1, "HSE06": 0.13, "DD-PBE0": 0.11, "HISS": 0.06, "HSE06, relaxed": 0.13}, "most": {"r²SCAN": 0.32, "HSE06": 0.36, "DD-PBE0": 0.32, "HISS": 0.3, "HSE06, relaxed": 0.36}}, "the energy of filling the same site's vacancy from H₂, from charge +2 to 0, for each H and with electrons at the conduction edge, in eV": {"sites": 7, "mean": {"r²SCAN": 0.2, "HSE06": -0.03, "DD-PBE0": -0.53, "HISS": -0.48, "HSE06, relaxed": -0.07}, "standard_deviation": {"r²SCAN": 0.29, "HSE06": 0.31, "DD-PBE0": 0.31, "HISS": 0.33, "HSE06, relaxed": 0.3}, "least": {"r²SCAN": -0.19, "HSE06": -0.46, "DD-PBE0": -0.97, "HISS": -0.92, "HSE06, relaxed": -0.49}, "most": {"r²SCAN": 0.57, "HSE06": 0.35, "DD-PBE0": -0.16, "HISS": -0.14, "HSE06, relaxed": 0.3}}, "the barrier of the lowest hop found at charge 0 (H moves among the metals), in eV": {"sites": 7, "mean": {"r²SCAN": 0.63, "HSE06": 0.69, "DD-PBE0": 0.72, "HISS": 0.82}, "standard_deviation": {"r²SCAN": 0.31, "HSE06": 0.33, "DD-PBE0": 0.34, "HISS": 0.36}, "least": {"r²SCAN": 0.21, "HSE06": 0.33, "DD-PBE0": 0.34, "HISS": 0.35}, "most": {"r²SCAN": 1.11, "HSE06": 1.26, "DD-PBE0": 1.31, "HISS": 1.45}}, "log10 of the rate per second of the lowest hop found at charge 0 (H moves among the metals), at 100 °C": {"sites": 7, "mean": {"r²SCAN": 5.2, "HSE06": 4.5, "DD-PBE0": 4.1, "HISS": 2.7}, "standard_deviation": {"r²SCAN": 4.0, "HSE06": 4.4, "DD-PBE0": 4.4, "HISS": 4.7}}, "log10 of the rate per second of the lowest hop found at charge 0 (H moves among the metals), at 250 °C": {"sites": 7, "mean": {"r²SCAN": 7.5, "HSE06": 7.0, "DD-PBE0": 6.7, "HISS": 5.7}, "standard_deviation": {"r²SCAN": 2.8, "HSE06": 3.1, "DD-PBE0": 3.1, "HISS": 3.3}}, "log10 of the rate per second of the lowest hop found at charge 0 (H moves among the metals), at 400 °C": {"sites": 7, "mean": {"r²SCAN": 8.8, "HSE06": 8.4, "DD-PBE0": 8.2, "HISS": 7.4}, "standard_deviation": {"r²SCAN": 2.2, "HSE06": 2.3, "DD-PBE0": 2.4, "HISS": 2.5}}, "the barrier of the lowest hop found at charge 0 (from two H on metals to H₂), in eV": {"sites": 6, "mean": {"r²SCAN": 1.32, "HSE06": 1.41, "DD-PBE0": 1.48, "HISS": 1.62, "HSE06, relaxed": 1.41}, "standard_deviation": {"r²SCAN": 0.17, "HSE06": 0.17, "DD-PBE0": 0.17, "HISS": 0.19, "HSE06, relaxed": 0.16}, "least": {"r²SCAN": 1.04, "HSE06": 1.12, "DD-PBE0": 1.17, "HISS": 1.29, "HSE06, relaxed": 1.13}, "most": {"r²SCAN": 1.48, "HSE06": 1.58, "DD-PBE0": 1.66, "HISS": 1.82, "HSE06, relaxed": 1.58}}, "log10 of the rate per second of the lowest hop found at charge 0 (from two H on metals to H₂), at 100 °C": {"sites": 6, "mean": {"r²SCAN": -3.1, "HSE06": -4.4, "DD-PBE0": -5.3, "HISS": -7.2, "HSE06, relaxed": -4.4}, "standard_deviation": {"r²SCAN": 2.8, "HSE06": 2.5, "DD-PBE0": 2.5, "HISS": 2.5, "HSE06, relaxed": 2.5}}, "log10 of the rate per second of the lowest hop found at charge 0 (from two H on metals to H₂), at 250 °C": {"sites": 6, "mean": {"r²SCAN": 1.7, "HSE06": 0.8, "DD-PBE0": 0.1, "HISS": -1.2, "HSE06, relaxed": 0.8}, "standard_deviation": {"r²SCAN": 2.1, "HSE06": 1.9, "DD-PBE0": 1.8, "HISS": 1.7, "HSE06, relaxed": 1.9}}, "log10 of the rate per second of the lowest hop found at charge 0 (from two H on metals to H₂), at 400 °C": {"sites": 6, "mean": {"r²SCAN": 4.4, "HSE06": 3.7, "DD-PBE0": 3.2, "HISS": 2.1, "HSE06, relaxed": 3.7}, "standard_deviation": {"r²SCAN": 1.8, "HSE06": 1.5, "DD-PBE0": 1.5, "HISS": 1.4, "HSE06, relaxed": 1.5}}, "the barrier of the lowest hop found at charge 0 (from two H on metals to one H on metal and a hydroxyl), in eV": {"sites": 5, "mean": {"r²SCAN": 1.41, "HSE06": 1.48, "DD-PBE0": 1.54, "HISS": 1.71, "HSE06, relaxed": 1.48}, "standard_deviation": {"r²SCAN": 0.55, "HSE06": 0.55, "DD-PBE0": 0.55, "HISS": 0.56, "HSE06, relaxed": 0.56}, "least": {"r²SCAN": 1.03, "HSE06": 1.12, "DD-PBE0": 1.2, "HISS": 1.35, "HSE06, relaxed": 1.13}, "most": {"r²SCAN": 2.38, "HSE06": 2.44, "DD-PBE0": 2.5, "HISS": 2.68, "HSE06, relaxed": 2.45}}, "log10 of the rate per second of the lowest hop found at charge 0 (from two H on metals to one H on metal and a hydroxyl), at 100 °C": {"sites": 5, "mean": {"r²SCAN": -3.8, "HSE06": -4.7, "DD-PBE0": -5.6, "HISS": -7.8, "HSE06, relaxed": -4.8}, "standard_deviation": {"r²SCAN": 7.7, "HSE06": 7.6, "DD-PBE0": 7.6, "HISS": 7.7, "HSE06, relaxed": 7.7}}, "log10 of the rate per second of the lowest hop found at charge 0 (from two H on metals to one H on metal and a hydroxyl), at 250 °C": {"sites": 5, "mean": {"r²SCAN": 1.1, "HSE06": 0.5, "DD-PBE0": -0.1, "HISS": -1.7, "HSE06, relaxed": 0.5}, "standard_deviation": {"r²SCAN": 5.7, "HSE06": 5.6, "DD-PBE0": 5.6, "HISS": 5.7, "HSE06, relaxed": 5.7}}, "log10 of the rate per second of the lowest hop found at charge 0 (from two H on metals to one H on metal and a hydroxyl), at 400 °C": {"sites": 5, "mean": {"r²SCAN": 4.0, "HSE06": 3.5, "DD-PBE0": 3.0, "HISS": 1.8, "HSE06, relaxed": 3.5}, "standard_deviation": {"r²SCAN": 4.5, "HSE06": 4.5, "DD-PBE0": 4.5, "HISS": 4.5, "HSE06, relaxed": 4.5}}}